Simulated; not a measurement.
{"formula": "Ac2O2Te", "space_group": "I4/mmm", "property": "spin–orbit splittings at the band edges", "method": {"name": "r²SCAN with spin–orbit coupling", "program": "dft", "known_error": "In our tests on 11 semiconductors with no atom heavier than tellurium, r²SCAN's split-off energies were typically 5% under the measured ones (in Carrier and Wei, arXiv:cond-mat/0403409), while its gaps are usually too narrow, and its spin splittings have had only one test against measurement (Sakano et al., arXiv:1205.3005)."}, "notes": ["The bands, and so the gap, were made self-consistent with spin–orbit coupling, with no atom moved.", "The crystal has an inversion, which with time reversal keeps every level twofold, so no band's spins are split.", "Coordinates of k are in the reciprocal axes of the conventional cell.", "The remaining notes are on the crystal's structure and ground state.", "The gap in r²SCAN is typically 20 to 30% too narrow, by our tests.", "With spin–orbit coupling a gap in r²SCAN is usually too narrow, so it needn't be nearer the real one than the gap without."], "values": {"r²SCAN_gap_without_the_coupling_eV": 2.65, "r²SCAN_gap_with_the_coupling_eV": 2.37, "valence_top_at": "Γ", "conduction_bottom_at": "zone-boundary point k = (0, 0, 1)", "valence_spin_splitting_meV": 0, "valence_spin_splitting_coefficient_α_eV_Å": 0, "conduction_spin_splitting_meV": 0, "conduction_spin_splitting_coefficient_α_eV_Å": 0}, "structure": {"cell": {"a": 4.258, "c": 13.64}, "sites": [["Ac", "4e", 0, 0, 0.3426], ["O", "4d", 0, 0.5, 0.25], ["Te", "2a", 0, 0, 0]], "relaxed_in": "r²SCAN", "starting_structure": "a calculated one from the Alexandria database"}, "ground_state": {"method": "r²SCAN", "program": "dft", "energy_above_hull_meV_per_atom": 0, "magnetic_order": "none"}, "notes_on_the_results": {"notes": ["Without the coupling, neither edge is a threefold level that lies clear of the other bands, so no split-off energy is given."]}, "run_times": {"this_property": ["r²SCAN+SOC single point with band energies (5 atoms, 72 k-points, with a search for the band edges over many further k-points): 27 s on 16 vCPUs (AMD EPYC)."]}}